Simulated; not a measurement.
{"formula": "Mg3Cu", "space_group": "Pnma", "property": "optical response and colour of a metal", "method": {"name": "r²SCAN", "program": "dft", "known_error": "In our tests on 21 metals, its reflectance near 633 nm missed the measured one by 4 percentage points in the median, but by 19 to 28 in copper, TiN and AuAl₂, and in an earlier test by 38 in VN."}, "notes": ["The spectrum is that of independent particles, without local fields or spin–orbit coupling. The free electrons' damping isn't calculated, but taken as 0.1 eV. The transitions between bands are smeared by 0.1 eV, and their lifetimes, which would smooth peaks and dips, are left out.", "A reflectance is a flat surface's at normal incidence, and the colour is that of its mirror reflection in daylight. They and ε are means over polarisations. The film is free-standing and has that mean ε, and the sunlight is AM1.5G. The sphere is far smaller than the wavelength, and a value for a range is a mean over photon energy.", "r²SCAN puts the filled d bands of Cu too high, so any transitions from them begin too low, in a true metal by some tenths of an eV.", "The lowest plasmon is taken as the first energy at which ε₁ rises through zero with an ε₂ under 2, or under 5 if that zero is sharp. The strongest peak of energy loss can lie far higher. Over 8 eV ε₁ often grazes zero, so the plasmon can be many eV wide, and another zero could have counted. Its energy hasn't been tested against measurement."], "structure": {"cell": {"a": 7.309, "b": 8.123, "c": 5.224}, "sites": [["Mg", "4c", 0.0282, 0.25, 0.1041], ["Mg", "8d", 0.1704, 0.0601, 0.6209], ["Cu", "4c", 0.3732, 0.25, 0.9208]], "relaxed_in": "r²SCAN", "starting_structure": "a calculated one from the Alexandria database"}, "values": {"unscreened_plasma_energy_of_free_electrons_eV": 5.44, "least_unscreened_plasma_energy_over_polarisations_eV": 4.71, "polarisation_of_plasmon_and_onset": "along a", "lowest_plasmon_eV": 11.03, "interband_onset_eV": null, "reflectance_percent": {"450 nm": 84, "550 nm": 84, "633 nm": 85, "650 nm": 85}, "permittivity_at_633_nm": {"ε1": -26, "ε2": 13}, "interband_ε2": {"0.5 eV": 128, "0.75 eV": 100, "1 eV": 80, "1.25 eV": 50, "1.5 eV": 26, "2 eV": 12, "3 eV": 4.1, "5 eV": 1.5}, "plasmonic_quality_−ε1/ε2_at_633_nm": 2.0, "colour_CIELAB": {"L*": 93, "a*": 0, "b*": 0, "C*": 0}, "sunlight_absorbed_by_an_opaque_piece_percent": 16, "daylight_through_a_10_nm_film_percent": 24, "width_of_hyperbolic_range_eV": 0.0, "absorption_of_a_small_sphere_in_water_um2_per_um3": {"400 to 700 nm": 9.2, "700 to 1350 nm": 1.6}, "mean_interband_ε2_from_800_to_2500_nm": 74}, "ground_state": {"method": "r²SCAN", "program": "dft", "energy_above_hull_meV_per_atom": 34, "magnetic_order": "none"}, "notes_on_the_results": {"notes": ["The free electrons' plasma energy is 5.44 eV (6.1 along a, 5.5 along b and 4.7 along c). The plasmon is given for light polarised along a, where the crystal conducts best. With the transitions between bands, the lowest plasmon lies at 11.03 eV, where that polarisation's ε₁ rises through zero and ε₂, with the free electrons' part, is 0.39.", "For light polarised along a, the ε₂ of the transitions between bands is already over 1 at 0.3 eV, the lowest energy that is looked at, so no onset is given. A clear window, in which it stays under 1 just above the plasmon, is looked for only where the plasmon lies under 5 eV.", "The absorption of a small sphere of it in water has no strong, clear peak between 0.5 and 5 eV, but rises to 345 μm² per μm³ by 5 eV. The sphere's plasmon needs ε₁ near −3.5 and a small ε₂.", "The remaining notes are on the crystal's structure and ground state.", "Another structure of this formula, one built by analogy with a form of Mg₃Au, in space group P-3c1, lies 6 meV per atom below the crystal."]}, "run_times": {"this_property": ["r²SCAN single point with independent-particle optics (16 atoms, 192 k-points, 96-point k-mesh for the optics, 190 bands, k·p interpolation between the k-points): 2.9 min on 4 vCPUs (AMD EPYC)."]}}